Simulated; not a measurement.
{"formula": "BaHfN2", "space_group": "P4/nmm", "property": "point defect", "of": {"defect": "V on Hf's site"}, "method": {"name": "HSE06 supercell at one k-point, with the atoms held where r²SCAN left them after a search in PBEsol, and corrected for its size", "program": "VASP 6.6.1, with our DFT code for the band gap and the permittivities, and pydefect 0.10.1 for the correction", "known_error": "Twelve levels of V to Ni in five semiconductors, none an oxide or halide, lay 0.2 eV too near the valence band on average and up to 0.75."}, "notes": ["Charges from +1 to −1 were calculated, in a supercell of 64 atoms whose images lie 11.7 Å apart. There, at one mean-value k-point, away from Γ, VASP relaxed twelve defect structures with PBEsol, and then, with r²SCAN, the best at each charge that the defect held. A relaxation stops, often at its first step in the second functional, once it is predicted to gain under 4 meV more in the first or 8 meV in the second, and that gain is counted. One that runs out of steps may have up to 50 meV left. The size correction (after Kumagai and Oba) uses a static permittivity of 20 to 31 by axis.", "Where V has a partly filled d or f shell, its levels are less sure, since its structures and spins are r²SCAN's, and a hybrid too can misplace such a shell.", "Only the nearest neighbours are listed, so longer bonds may be left out.", "The remaining notes are on the crystal's structure and ground state.", "The gap in r²SCAN is typically 20 to 30% too narrow, by our tests."], "caution": "Some of these results are doubtful; see the notes after them.", "values": {"host_band_gap_eV": 2.29, "stable_charges": [1, 0], "transition_levels": [{"charges": "+1/0", "above_valence_band_eV": 1.05, "below_conduction_band_eV": 1.24}]}, "structure": {"origin_choice": 2, "cell": {"a": 4.132, "c": 8.394}, "sites": [["Ba", "2c", 0.25, 0.25, 0.3486], ["Hf", "2c", 0.25, 0.25, 0.9145], ["N", "2a", 0.75, 0.25, 0], ["N", "2c", 0.25, 0.25, 0.679]], "relaxed_in": "r²SCAN", "starting_structure": "a calculated one from the Materials Project"}, "ground_state": {"method": "r²SCAN", "program": "our DFT code", "energy_above_hull_meV_per_atom": 0, "magnetic_order": "none"}, "notes_on_the_results": {"notes": ["VASP then ran HSE06 on three of the defect's structures and on the perfect cell, with the atoms held. Those are the states that were stable in r²SCAN or might become so, and the hybrid hasn't tested any other charge. The valence-band top is the perfect cell's highest level, moved by r²SCAN's step from its k-point to the true top, and the gap of 2.3 eV is HSE06's by our DFT code. These values leave out spin–orbit coupling, which narrows the ground state's gap by 0.07 eV.", "As the Fermi level rises through the gap, the defect's charge goes from +1 to 0. (+1/0) lies 1.05 eV above the valence-band top and 1.24 eV below the conduction-band bottom. No negative state was found to be stable in the gap.", "Counting from the valence-band top, the study from r²SCAN's energies, in the same gap, has (+1/0) at 1.38 eV.", "At a charge of +1, it has 5 N at 1.69 to 2.07 Å, where Hf had 5 N at 1.98 to 2.19 Å. At a charge of 0, with one unpaired electron and 87% of the atoms' spin on one V, it has 5 N at 1.72 to 2.14 Å, where Hf had 5 N at 1.98 to 2.19 Å.", "At a charge of +1, HSE06 leaves a force of 0.8 eV/Å, net of any in the perfect cell, on an atom, so that state might gain up to some tenths of an eV by relaxing."]}, "run_times": {"this_property": ["Our DFT code, r²SCAN single point (8 atoms, 64 k-points): 10 s on 4 vCPUs (Intel Xeon Platinum 8488C).", "Our DFT code, HSE06 single point with band energies (8 atoms, 64 k-points, bands at 1 k-point): 25 s on 16 vCPUs (AMD EPYC).", "Our DFT code, r²SCAN single point with band energies (8 atoms, 128 k-points, bands at 4 k-points): 8 s on 4 vCPUs (AMD EPYC).", "Our DFT code, r²SCAN DFPT Γ-point phonons, permittivity and Born charges with their ground state (8 atoms, 100 k-points, further k-points of its own for the field's response): 25 s on 16 vCPUs (AMD EPYC).", "pydefect, finite-size charge corrections, 13 runs: 2 to 3 s each on 4 vCPUs (Intel Xeon), summing to 27 s.", "Its runs, timed or not, include those on the perfect crystal, and the semilocal search for the defect's structures."]}}